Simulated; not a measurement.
{"formula": "Ca4MgAu", "space_group": "C2/c", "property": "Mössbauer parameters", "of": {"nucleus": "197Au"}, "method": {"name": "r²SCAN", "program": "dft", "known_error": "Those of linear gold(I) were 11 to 38% too small, and those of square-planar gold(III) up to 1.9 mm/s off, most of all where the measured one is near zero."}, "notes": ["Spin–orbit coupling is left out, which can move the gradients at and beside Au. In our tests it moved some heavy elements' by next to nothing, and Bi's in Bi₂Se₃ by over half.", "The line was fitted to shifts from −1.47 to +2.45 mm/s, so one outside that range may be further off."], "structure": {"cell": {"a": 9.494, "b": 13.898, "c": 6.501, "beta": 110.32}, "sites": [["Ca", "8f", 0.1096, 0.1711, 0.0567], ["Ca", "8f", 0.2169, 0.4196, 0.364], ["Mg", "4e", 0, 0.6231, 0.25], ["Au", "4e", 0, 0.0009, 0.25]], "relaxed_in": "r²SCAN", "starting_structure": "a calculated one from the Alexandria database"}, "values": {"sites": {"Au": {"isomer_shift_mm_per_s": null, "quadrupole_splitting_mm_per_s": 0.56, "Vzz_1e21_V_per_m2": 5.12, "asymmetry": 0.41, "Vzz_axis": "along b"}}}, "ground_state": {"method": "r²SCAN", "program": "dft", "energy_above_hull_meV_per_atom": 71, "magnetic_order": "none"}, "notes_on_the_results": {"notes": ["The parameters are for atoms at rest. Velocities are for the γ ray of 77.3 keV. The splitting has the sign of eQVzz, for the ground level's tabulated quadrupole moment Q of +547 mb (Stone, IAEA, INDC(NDS)-0833, 2021).", "At Au the isomer shift comes out as +6.68 mm/s.", "At Au, a coarser mesh of k-points changes the quadrupole splitting by 0.03 mm/s.", "By Löwdin's projections in the DFT code, Au's d orbitals hold 9.69 electrons, and dxy + dx²−y² − (dxz + dyz)/2 − dz² is +0.02, with z along the axis of Vzz. These counts move charge from anions to cations, so they compare only between sites with like neighbours, and to about 0.03 electron. A positive imbalance makes Vzz more positive, but uneven p orbitals, which aren't counted, often outweigh it.", "The isomer shift is against a source in Pt, from the density at the nucleus by a straight line that is fitted to the measured shifts of 12 sites. It misses those by nearly a fifth of their range, so the shift isn't given as a value.", "The remaining notes are on the crystal's structure and ground state.", "The crystal lies 71 meV per atom above another structure of this formula, one from Alexandria in space group F-43m."]}, "run_times": {"this_property": ["r²SCAN single point with electric field gradients (12 atoms, 490 k-points): 77 s on 4 vCPUs (AMD EPYC).", "r²SCAN single point with electric field gradients on a coarser k-mesh as a check (12 atoms, 216 k-points): 61 s on 4 vCPUs (Intel Xeon).", "r²SCAN single point (12 atoms, 216 k-points): 23 s on 16 vCPUs (Intel Xeon).", "Together these used 15 vCPU-minutes."]}}